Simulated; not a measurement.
{"step": "AlH(CH3)* → AlH* + CH3*", "face": "Ni₂Al₃(10-11)", "about": "Part of a network of reactions for the thermal atomic layer deposition of Ni2Al3 on itself. The slab was cut from the crystal at rev-vdW-DF2's lattice (a = 4.023, c = 4.895 Å), and is 8.5 Å thick, with its lowest 56% of atoms held and Al outermost. In rev-vdW-DF2 it had the lowest surface energy of 27 endings of 9 low-index faces that aren't polar, each in its smallest cell, at chemical potentials midway between those of the film's equilibria with its two neighbouring solids. In rev-vdW-DF2's tests of this slab with Cl, CO and an adatom, a finer k-mesh than the energies' moved an energy of adsorption by up to 0.01 eV (0.9%), a wider cell (where the site was the same) by 0.01 eV (0.9%), and more held layers by 0.04 eV (2.9%), where the percentages are of those energies' mean size.", "method": "Plane-wave PAW DFT in our DFT code. rev-vdW-DF2 made the structures and vibrations, from starts that learned potentials proposed, and r²SCAN+rVV10, optB88-vdW and RPBE are single points on those structures. optB88-vdW is close kin to rev-vdW-DF2, so their agreement shows little, and RPBE has no dispersion, so it binds large fragments too weakly. A star marks what is adsorbed. Each fragment is alone in its cell on a clean face, where a film that grows is crowded and rough. Energies are electronic, with no zero-point energy unless they say so. The slab is Al60Ni30, with its lowest 50 atoms held, in a cell of 1.21 nm² by 25 Å, with a dipole correction. Its k-mesh is 2×2 shifted for structures and 3×3 for energies, which are extrapolated from a Gaussian smearing of 0.2 eV. Each energy had a search for lower electronic states. rev-vdW-DF2's also tested for a magnet, and the other methods have spin only where it found one. Wavenumbers are with the slab held still, so by the reduced mass the stretch of a bond to one of its atoms is too low, by up to about half where that atom is much the lighter. Reactants and products are each at their lowest found, and apart, from runs that aren't among those timed here. Atoms count as bonded within 1.22 times the sum of their covalent radii plus 0.1 Å, and hollows of different stacking aren't told apart.", "search": "The learned potential PET-MAD began 18 scans and 40 guesses with the bonds half made, and refined the lowest, which it also tried at 24 other places. Another learned potential climbed from 32 copies of the lowest tops. DFT tried 1 of the lowest paths, and a lower one may exist. Moves between sites and conformers are taken to be faster than the step. One calculator jumped between all these structures, which is the likely cause of any warning on its trajectory's energy.", "known_errors": ["Against 15 barriers of small molecules on Ru, Rh, Ir and NiAl, derived from measurements (three are those of functionals that match molecular beams, one of them RPBE), the mean absolute error was 0.41 eV (46% of the mean size) in rev-vdW-DF2, 0.50 (55%) in r²SCAN+rVV10, 0.35 (39%) in optB88-vdW and 0.16 (18%) in RPBE. On average rev-vdW-DF2 put the 7 from the gas 0.56 eV (77%) too low, the 5 splittings on the surface 0.29 eV (31%) too low and the 3 recombinations 0.28 eV (22%) too high. In rev-vdW-DF2, 29 differences between them of over 0.2 eV (0.87 on average) were 58% off, and 86% had the right sign. So rev-vdW-DF2 missed our pass mark (0.2 eV and 25%, with differences under 50% off and 85% right in sign). RPBE met it. Trends between faces are barely tested. No measured case had a halogen, a precursor or a large ligand, or was on Mo or a silicide.", "In all 26 whole reactions that were checked against tabulated enthalpies (of metal halides, carbonyls and RuO₄), all four methods put the way from the gaseous precursor to the film too far uphill, by a mean 1.6 to 1.9 eV a molecule (47% to 57% of the mean size). Their spread doesn't show this error, and how it's shared among the steps is unknown.", "A random 162 steps were searched again on PET-MAD alone, about three times as hard and from another seed. In rev-vdW-DF2 its top was over 0.1 eV lower (about 14% of a typical barrier) in 24, and that much higher in 11. Only 10 of the lower ones were converged saddles that lead to the products, and those were at most 0.5 eV lower.", "As a test of the program alone, VASP made r²SCAN+rVV10 single points on the same structures for 1099 steps of smaller fragments without spin. Its barriers differed from our DFT code's by a mean 0.004 eV (0.6% of their mean size), and by at most 0.03."], "outcome": "The top is a saddle that was converged on DFT's forces, with a negative curvature along its mode. DFT relaxations from its two sides gave the structures before and after it. Those could stop at 0.05 eV/Å, so either may be a shelf and no true minimum.", "top_above_the_reactants_eV": {"rev-vdW-DF2": 0.57, "r²SCAN+rVV10": 0.56, "optB88-vdW": 0.57, "RPBE": 0.74, "range": "0.18 eV, 30% of their mean size (0.01 eV without RPBE)"}, "reaction_energy_eV": {"rev-vdW-DF2": -0.13, "r²SCAN+rVV10": -0.16, "optB88-vdW": -0.17, "RPBE": -0.02, "range": "0.15 eV, 125% of their mean size (0.04 eV without RPBE)", "signs": "too near zero to tell"}, "rates": {"about": "By transition-state theory, at kT/h over the highest in free energy of the top and the two sides, with no tunnelling, diffusion or count of equivalent paths. Where two fragments meet, a constant is per site, and is to be multiplied by both coverages. The adsorbate's atoms vibrate harmonically on a rigid slab, with imaginary modes and those under 50 cm⁻¹ raised to that, which understates the entropy of what is loosely bound.", "°C": [200, 300, 400], "forward": {"rev-vdW-DF2_zero_point_change_to_the_top_eV": -0.03, "rev-vdW-DF2_prefactor_over_the_top_at_300_°C_per_s": "9.7e+11", "log10_rate_constant_per_s": {"rev-vdW-DF2": [6.3, 7.3, 8.0], "r²SCAN+rVV10": [6.4, 7.4, 8.1], "optB88-vdW": [6.3, 7.3, 8.0], "RPBE": [4.5, 5.8, 6.7], "range": [1.9, 1.6, 1.4], "range_without_RPBE": [0.1, 0.1, 0.1]}}, "backward": {"rev-vdW-DF2_zero_point_change_to_the_top_eV": -0.01, "rev-vdW-DF2_prefactor_over_the_top_at_300_°C_per_s": "2.8e+12", "log10_rate_constant_per_s": {"rev-vdW-DF2": [5.1, 6.4, 7.3], "r²SCAN+rVV10": [4.9, 6.2, 7.2], "optB88-vdW": [4.6, 6.0, 6.9], "RPBE": [4.5, 5.9, 6.8], "range": [0.6, 0.5, 0.5], "range_without_RPBE": [0.5, 0.4, 0.4]}}}, "in_rev-vdW-DF2": {"apart": {"AlH(CH3)*": "Al to 4 Al; H to 1 Al", "AlH*": "Al to 4 Al", "CH3*": "C to 1 Al"}, "along_the_path": {"before": {"eV_against_the_top_on_the_structures_mesh": -0.01, "parting_Al1–C2_Å": 2.28, "bonded": "Al to 4 Al; C to 1 Al"}, "top": {"eV_against_the_top_on_the_structures_mesh": 0.0, "parting_Al1–C2_Å": 2.46, "bonded": "Al to 4 Al; C to 1 Al"}, "after": {"eV_against_the_top_on_the_structures_mesh": -0.09, "parting_Al1–C2_Å": 3.2, "bonded": "Al to 4 Al; C to 1 Al"}}, "at_the_top": {"bonds_to_the_slab_Å": {"Al1–Al(s)": [2.65, 2.67, 2.68, 2.68], "C2–Al(s)": [2.09]}, "own_bonds_Å": {"Al1–C2": 2.46, "C2–H3": 1.1, "C2–H4": 1.1, "C2–H5": 1.1, "Al1–H6": 1.6}, "bader_charge_e": -0.61, "bader_charges_e": {"Al1": 0.91, "C2": -0.82, "H3": -0.0, "H4": -0.0, "H5": 0.0, "H6": -0.7}, "work_function_eV": {"clean": 3.87, "with_it": 4.13}, "largest_move_of_a_slab_atom_Å": 0.42, "wavenumbers_cm-1": "26i 78 119 150 167 256 323 386 595 601 605 1202 1372 1382 1823 2882 2950 2965", "structure_Å": "Al1 0.00 0.00 1.92; C2 1.25 2.09 2.31; H3 2.34 2.17 2.43; H4 0.81 3.09 2.44; H5 0.91 1.53 3.20; H6 -0.20 -0.34 3.47; Al(s) 1.68 -0.95 0.07; Al(s) -1.63 1.03 0.06; Al(s) 1.07 1.79 0.25; Al(s) -0.98 -1.64 0.08"}}, "run_times": ["a search for a fragment's poses with the learned potential PET-MAD (96 atoms): 416 s on 16 vCPUs (Intel Xeon).", "a search for a step's saddles with the learned potential PET-MAD (96 atoms): 990 s on 16 vCPUs (AMD EPYC).", "rev-vdW-DF2 search for a saddle and its ends in our DFT code, with the learned potential PET-MAD choosing the steps (96 atoms): 482 s on 16 vCPUs (AMD EPYC).", "rev-vdW-DF2 relaxation of a slab in our DFT code (90 atoms): 31 s on 16 vCPUs (AMD EPYC).", "rev-vdW-DF2 single point on a slab in our DFT code, with a search for lower electronic states, 3 runs (90 to 96 atoms): 43 to 650 s each on 16 vCPUs (Intel Xeon).", "r²SCAN+rVV10 single point on a slab in our DFT code, with a search for lower electronic states, 2 runs (90 to 96 atoms): 135 to 274 s each on 16 vCPUs (AMD EPYC, Intel Xeon).", "optB88-vdW single point on a slab in our DFT code, with a search for lower electronic states, 2 runs (90 to 96 atoms): 32 to 72 s each on 16 vCPUs (AMD EPYC).", "RPBE single point on a slab in our DFT code, with a search for lower electronic states, 2 runs (90 to 96 atoms): 42 to 68 s each on 16 vCPUs (AMD EPYC, Intel Xeon).", "searches for saddles and their ends with a learned potential, and not DFT (96 atoms): 12 s on one shared H100.", "rev-vdW-DF2 force constants of an adsorbate by finite differences in our DFT code (96 atoms): 630 s on 16 vCPUs (Intel Xeon)."]}